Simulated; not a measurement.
{"material": "amorphous SiO₂/largely crystalline HfO₂ with an oxide layer of 50% Dy and 50% La, at 3.6×10¹⁴ cations/cm²", "family": "thinner and thicker dipole layers between amorphous silica and largely crystalline hafnia", "design": {"dopant": "La", "codopant": "Dy", "share": 50, "cations": 4}, "added_cations_1e14_per_cm2": {"Dy": 1.81, "La": 1.81}, "method": "Learned potentials made this structure. NEP89 quenched the two films, and PET-MAD relaxed them, and then, with every mass set to 25 u, melted the middle of the stack at 5000 K, held it at 3200 K for 4.5 ps, cooled it to 1400 K in 9 ps and then to 100 K, and relaxed it. r²SCAN in our DFT code at 500 eV (PAW, Γ point, dipole correction) then relaxed it for up to 12 steps, towards 0.12 eV/Å. Atoms tagged 0 stayed where the potentials put them, and those tagged 2 moved as one body. The undoped stacks' and crystalline oxides' values were calculated beforehand in our DFT code, with the same PAW files. A threshold shift is the vacuum step of a blank, which is the same stack with a layer of HfO₂, less this stack's. The learned potential is poor for open 4f shells, so it melted Y in place of Dy, and only the DFT relaxation tells the two apart. There Dy is trivalent, with its 4f electrons held in the core, so their levels are left out of the gap. The blank's layer has as many cations as this one. What HSE06 adds to the blank is taken from a blank with eight. No cell was tested for whether bonds still join the silica to the hafnia.", "check_against_measurements": "At this dose the method failed its check. With La, Al and Y, mean shifts from the blank were 0.165 V off, where predicting no shift gives 0.166, though the three came out in the measured order. From the stack with no layer, which wasn't the check's zero, they were 0.05 V off. The measured values were interpolated or scaled from other doses, and the other elements and quantities are unchecked at this one. Measured with Dy alone, in other stacks: about −0.25 V from a 1 nm cap, of which an unknown share reached the interface (Van Elshocht et al., Journal of Vacuum Science and Technology B 27, 209, 2009). Measured with La alone, in other stacks: −55 mV for each 10¹⁴/cm² (Suarez-Segovia et al., IEEE Electron Device Letters), and −0.35 V from a cap of unknown dose (Sato et al., VLSI Symposium 2008).", "limits": "There is no silicon channel, gate metal or fixed charge, and the layer was put at the interface by hand. The potentials have no explicit long-range electrostatics. PET-MAD's energies favour large dipoles more than r²SCAN's do, so it probably exaggerates differences between layers. The slab's free faces can set its gap. The melt's height is fixed by an assumed volume for each oxide, which the added thickness mostly repeats.", "note": "This is one small glass. Its step scatters from glass to glass by 0.6 to 1.2 V, depending on the layer, so only the mean of many is a prediction. A state's shares are as our DFT code divides it among the atoms, and another division would give other shares.", "caution": "Some of these results are doubtful; see the notes after them.", "zero_of_the_shifts": "The blank only adds HfO₂ to HfO₂, which should shift nothing, yet its vacuum step lies 0.21 ± 0.05 V from that of the stack with no layer, for an unknown cause. So the zero of these shifts is unsure by about that much, and those from the blank were mostly more negative than the measured ones.", "threshold_shift_of_all_cells_V": {"mean": -0.312, "standard_error": 0.072, "cells": 128, "mean_from_the_stack_with_no_layer": -0.099}, "r2SCAN": {"vacuum_step_hafnia_less_silica_eV": -1.418, "slab_gap_eV": 4.311, "highest_filled_state_shares": {"Si": 0.03, "O": 0.93, "Hf": 0.01, "Dy": 0.0, "La": 0.03}, "lowest_empty_state_shares": {"Si": 0.0, "O": 0.39, "Hf": 0.61, "Dy": 0.0, "La": 0.0}, "threshold_shift_V": -0.141, "largest_force_left_eV_per_angstrom": 0.12, "dopants": {"Dy": {"effective_coordination_number": 4.94, "oxygen_bond_angstrom": 2.223, "share_of_its_oxygens_on_Si": 0.62, "share_of_its_oxygens_on_Hf": 0.5}, "La": {"effective_coordination_number": 3.42, "oxygen_bond_angstrom": 2.297, "share_of_its_oxygens_on_Si": 0.71, "share_of_its_oxygens_on_Hf": 0.29}}, "Si_O_Si_bridges": 43, "oxygens_on_one_Si": 10, "O_O_bonds": 0}, "structure_from_the_learned_potentials": {"cell_angstrom": [10.5, 10.5, 28.0], "elements": "Si O Si O Si O Si Si O O O Si O Si O O O Si O O O O Si O Si O O O O Si O O O O O O Si Si Si Si Si O O O O O Si O O O O O O O O O Si O O O Si Si O O O Si O Si O O Si Si O O Hf Hf O O Hf O Hf O O O O Hf Hf O Hf O Hf O O Hf O O O O O Hf O Hf O O O O Hf O O O O Hf O O Hf O O Hf Hf O O Hf O Hf Hf O Hf O O O Hf O O O Hf O O O O O O Hf Hf O Dy O La O La O Dy O O O", "tags": "0101000011111101111111011001100100101110100001111000001000010100110100101212211221211221122211122111212111112212111122111222121212212212221212221111111111", "positions_angstrom": [[3.743, 9.258, 7.368], [6.119, 3.31, 10.91], [0.996, 9.025, 6.526], [5.262, 0.82, 10.697], [5.669, 6.847, 7.534], [3.729, 0.395, 7.581], [1.188, 6.043, 6.207], [9.689, 3.949, 5.975], [5.479, 1.462, 15.553], [2.784, 1.595, 13.249], [7.633, 2.787, 14.779], [8.716, 1.397, 9.385], [1.372, 7.874, 10.517], [1.126, 4.873, 11.372], [6.398, 7.084, 8.959], [9.484, 9.263, 12.524], [8.336, 3.667, 12.516], [7.691, 3.79, 11.045], [0.26, 4.642, 10.036], [7.586, 0.017, 14.757], [5.193, 7.109, 12.787], [1.33, 3.446, 12.076], [3.985, 4.706, 6.328], [6.074, 1.428, 13.082], [2.857, 2.902, 12.319], [5.349, 4.508, 5.402], [6.988, 3.467, 7.236], [8.623, 2.872, 10.087], [3.718, 3.941, 13.215], [10.188, 5.199, 8.641], [9.614, 4.097, 7.603], [8.884, 0.214, 10.455], [8.946, 6.193, 8.925], [3.477, 3.138, 6.567], [0.585, 6.14, 12.3], [4.702, 2.614, 8.648], [4.276, 8.244, 13.425], [8.434, 4.102, 14.136], [4.946, 2.352, 10.234], [4.295, 1.884, 7.264], [6.806, 1.383, 14.569], [2.595, 9.152, 6.218], [4.532, 5.652, 7.578], [8.241, 4.316, 5.27], [0.747, 9.041, 8.137], [3.534, 2.765, 10.871], [1.9, 7.026, 11.77], [8.228, 8.024, 10.566], [4.561, 8.29, 15.018], [8.18, 1.117, 6.232], [0.695, 7.567, 5.86], [9.844, 1.242, 8.241], [0.072, 10.287, 6.038], [0.232, 5.026, 5.389], [1.704, 10.346, 10.461], [2.716, 5.594, 5.803], [6.854, 4.629, 6.084], [5.634, 1.477, 6.451], [7.288, 1.22, 8.642], [9.874, 4.324, 14.824], [9.772, 1.103, 6.59], [8.427, 9.434, 11.33], [5.046, 8.304, 7.031], [3.22, 8.6, 8.761], [7.473, 5.407, 10.814], [7.723, 6.694, 9.817], [6.85, 6.189, 6.594], [1.766, 9.09, 9.472], [0.929, 5.877, 7.818], [10.278, 2.436, 5.791], [5.668, 0.171, 12.13], [7.044, 1.832, 7.146], [9.216, 10.001, 16.993], [2.813, 2.932, 20.717], [5.214, 0.949, 17.523], [1.564, 6.424, 22.304], [5.667, 4.678, 22.727], [9.201, 6.257, 16.984], [2.462, 9.883, 18.579], [0.418, 4.675, 22.73], [1.565, 2.926, 22.304], [6.311, 9.572, 17.636], [8.062, 2.926, 20.718], [9.319, 1.12, 19.136], [1.853, 3.355, 16.386], [9.476, 8.174, 21.2], [6.814, 2.927, 22.304], [1.322, 8.102, 18.858], [2.622, 2.991, 18.53], [0.42, 8.175, 22.724], [4.227, 8.178, 21.199], [5.341, 9.928, 20.914], [3.983, 4.751, 19.052], [5.168, 4.924, 17.316], [4.302, 2.886, 17.322], [0.419, 1.177, 22.727], [8.061, 6.429, 20.717], [1.212, 6.426, 16.857], [2.596, 5.654, 11.163], [4.835, 8.206, 17.05], [2.86, 4.68, 22.676], [8.006, 6.22, 18.514], [0.09, 6.423, 20.914], [1.24, 9.68, 16.952], [3.921, 8.232, 18.969], [3.82, 10.028, 17.058], [8.048, 10.074, 18.576], [8.922, 8.146, 18.885], [0.092, 2.927, 20.913], [2.811, 9.926, 20.716], [10.195, 8.195, 15.167], [9.477, 4.674, 21.201], [5.008, 4.563, 15.379], [9.247, 4.689, 19.141], [0.17, 0.92, 16.653], [1.544, 1.298, 18.253], [8.111, 1.18, 22.675], [1.563, 9.925, 22.301], [10.481, 8.053, 17.127], [3.963, 1.107, 19.126], [3.791, 6.44, 17.084], [9.477, 1.177, 21.2], [5.669, 1.176, 22.729], [6.813, 6.427, 22.303], [8.357, 2.912, 18.604], [2.861, 8.177, 22.674], [2.425, 6.39, 18.588], [2.861, 1.178, 22.669], [6.951, 4.35, 18.095], [8.108, 4.678, 22.672], [4.227, 4.678, 21.2], [1.402, 4.588, 18.62], [8.112, 8.177, 22.676], [8.061, 9.928, 20.718], [0.242, 4.611, 16.632], [5.34, 2.927, 20.915], [2.812, 6.427, 20.717], [5.67, 8.179, 22.726], [7.56, 5.471, 14.187], [0.088, 9.926, 20.914], [6.307, 6.777, 17.503], [4.229, 1.177, 21.198], [6.815, 9.927, 22.305], [5.34, 6.429, 20.912], [5.577, 5.13, 13.34], [6.954, 9.698, 11.977], [1.199, 10.309, 12.867], [6.951, 1.435, 18.352], [8.274, 8.352, 14.393], [4.492, 9.737, 12.762], [3.598, 2.813, 15.136], [9.706, 2.823, 17.127], [0.54, 0.858, 14.787], [2.656, 7.949, 12.911]]}, "structure_after_r2SCAN": {"cell_angstrom": [10.5, 10.5, 28.0], "elements": "Si O Si O Si O Si Si O O O Si O Si O O O Si O O O O Si O Si O O O O Si O O O O O O Si Si Si Si Si O O O O O Si O O O O O O O O O Si O O O Si Si O O O Si O Si O O Si Si O O Hf Hf O O Hf O Hf O O O O Hf Hf O Hf O Hf O O Hf O O O O O Hf O Hf O O O O Hf O O O O Hf O O Hf O O Hf Hf O O Hf O Hf Hf O Hf O O O Hf O O O Hf O O O O O O Hf Hf O Dy O La O La O Dy O O O", "tags": "0101000011111101111111011001100100101110100001111000001000010100110100101212211221211221122211122111212111112212111122111222121212212212221212221111111111", "positions_angstrom": [[3.743, 9.258, 7.368], [5.979, 3.18, 10.925], [0.996, 9.025, 6.526], [5.129, 0.663, 10.586], [5.669, 6.847, 7.534], [3.729, 0.395, 7.581], [1.188, 6.043, 6.207], [9.689, 3.949, 5.975], [5.094, 1.141, 15.44], [2.562, 1.328, 13.142], [7.217, 2.624, 14.757], [8.711, 1.315, 9.393], [1.368, 7.688, 10.406], [1.032, 4.68, 11.331], [6.398, 7.084, 8.959], [9.326, 9.196, 12.558], [8.062, 3.543, 12.55], [7.555, 3.659, 11.036], [0.202, 4.506, 9.978], [7.306, -0.122, 14.696], [5.084, 6.825, 12.648], [1.144, 3.225, 11.986], [3.985, 4.706, 6.328], [5.787, 1.264, 12.996], [2.653, 2.641, 12.226], [5.349, 4.508, 5.402], [6.988, 3.467, 7.236], [8.579, 2.736, 10.184], [3.456, 3.676, 13.161], [10.188, 5.199, 8.641], [9.614, 4.097, 7.603], [8.853, 0.043, 10.367], [8.946, 6.193, 8.925], [3.477, 3.138, 6.567], [0.505, 5.978, 12.212], [4.702, 2.614, 8.648], [4.189, 7.974, 13.292], [8.107, 3.906, 14.17], [4.836, 2.225, 10.212], [4.295, 1.884, 7.264], [6.452, 1.194, 14.507], [2.595, 9.152, 6.218], [4.532, 5.652, 7.578], [8.241, 4.316, 5.27], [0.747, 9.041, 8.137], [3.38, 2.552, 10.802], [1.836, 6.819, 11.661], [8.177, 7.86, 10.674], [4.447, 7.96, 14.889], [8.18, 1.117, 6.232], [0.695, 7.567, 5.86], [9.844, 1.242, 8.241], [0.072, 10.287, 6.038], [0.232, 5.026, 5.389], [1.626, 10.184, 10.526], [2.716, 5.594, 5.803], [6.854, 4.629, 6.084], [5.634, 1.477, 6.451], [7.288, 1.22, 8.642], [9.561, 4.008, 14.82], [9.772, 1.103, 6.59], [8.34, 9.333, 11.306], [5.046, 8.304, 7.031], [3.22, 8.6, 8.761], [7.403, 5.254, 10.709], [7.689, 6.597, 9.817], [6.85, 6.189, 6.594], [1.746, 8.997, 9.471], [0.929, 5.877, 7.818], [10.278, 2.436, 5.791], [5.505, -0.002, 12.019], [7.044, 1.832, 7.146], [8.793, 9.536, 16.865], [2.392, 2.484, 20.606], [4.814, 0.526, 17.386], [1.143, 5.976, 22.192], [5.246, 4.231, 22.616], [8.843, 5.83, 16.939], [2.086, 9.46, 18.469], [-0.004, 4.227, 22.618], [1.143, 2.479, 22.192], [5.919, 9.152, 17.518], [7.641, 2.478, 20.606], [8.918, 0.665, 19.01], [1.536, 3.04, 16.365], [9.055, 7.726, 21.088], [6.393, 2.479, 22.192], [0.944, 7.677, 18.776], [2.235, 2.591, 18.412], [-0.001, 7.727, 22.612], [3.805, 7.731, 21.088], [4.92, 9.48, 20.802], [3.589, 4.335, 18.944], [4.804, 4.518, 17.238], [3.944, 2.476, 17.244], [-0.002, 0.729, 22.615], [7.64, 5.982, 20.605], [0.853, 6.018, 16.78], [2.518, 5.424, 11.106], [4.481, 7.78, 16.944], [2.439, 4.232, 22.564], [7.619, 5.783, 18.432], [-0.331, 5.975, 20.802], [0.829, 9.26, 16.889], [3.538, 7.8, 18.861], [3.428, 9.582, 16.918], [7.644, 9.631, 18.462], [8.53, 7.716, 18.803], [-0.329, 2.479, 20.802], [2.39, 9.478, 20.604], [9.811, 7.762, 15.105], [9.056, 4.227, 21.089], [4.695, 4.193, 15.307], [8.865, 4.233, 19.025], [-0.233, 0.496, 16.617], [1.156, 0.887, 18.16], [7.69, 0.732, 22.564], [1.142, 9.477, 22.189], [10.097, 7.616, 17.057], [3.576, 0.652, 19.001], [3.422, 6.036, 16.95], [9.056, 0.729, 21.088], [5.248, 0.729, 22.617], [6.392, 5.98, 22.191], [7.952, 2.469, 18.494], [2.44, 7.729, 22.562], [2.064, 5.985, 18.482], [2.44, 0.731, 22.557], [6.576, 3.926, 18.002], [7.687, 4.23, 22.56], [3.805, 4.23, 21.089], [1.012, 4.189, 18.59], [7.691, 7.73, 22.564], [7.64, 9.48, 20.607], [-0.134, 4.221, 16.659], [4.919, 2.479, 20.804], [2.39, 5.979, 20.605], [5.248, 7.732, 22.615], [7.248, 5.278, 14.253], [-0.333, 9.478, 20.802], [5.924, 6.356, 17.458], [3.808, 0.729, 21.086], [6.394, 9.479, 22.193], [4.919, 5.981, 20.801], [5.335, 4.825, 13.304], [6.848, 9.62, 11.872], [1.035, 10.039, 12.894], [6.553, 0.996, 18.216], [7.936, 8.178, 14.322], [4.411, 9.473, 12.653], [3.236, 2.509, 15.056], [9.328, 2.39, 17.042], [0.339, 0.571, 14.808], [2.574, 7.707, 12.828]]}, "notes_on_the_results": {"known_limit": "Where our DFT code holds a lanthanide's 4f shell in the core, it uses pslibrary's PAW files with an added f projector. That projector was set by agreement with VASP, so a repeat in VASP isn't wholly independent. "}, "run_times": ["melt and quench of 2 cells with the learned potential PET-MAD, 64 runs (154 atoms): 1,974 to 5,751 s each on 4 vCPUs (AMD EPYC, Intel Xeon).", "r²SCAN relaxation in our DFT code, 128 runs (154 atoms): 101 to 719 s each on 16 vCPUs (AMD EPYC, Intel Xeon).", "HSE06 single point in our DFT code, 4 runs (154 atoms): 476 to 935 s each on 16 vCPUs (AMD EPYC, Intel Xeon)."]}